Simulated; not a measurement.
{"series": "Co on Ta's site in different crystals", "what_changes": "the host, in order of its band gap", "about": "These values are gathered from the members' own records, and the series may have further members that aren't given here. A pair of members is compared in the methods that have both. The methods disagree on it if two put it in opposite orders, each by more than any stated margin, and it's otherwise too close to tell if one is within that margin. Signs are counted likewise. A percentage is null where the mean size is within the margin. Agreement between methods doesn't show that they're right.", "quantities": [{"quantity": "the donor level, at which it stops being positive, in eV below the conduction-band bottom", "methods_and_checks": ["Each member is one guest atom in a supercell at one k-point, corrected for the cell's size, and usually by a larger cell in r²SCAN, which in narrow gaps has four. With VASP its structures were searched for in PBEsol and relaxed in r²SCAN, with rVV10 where that is named. The hybrids HSE06 and DD-RSH-CAM, in our DFT code, start mainly from those and from each other's, and r²SCAN's levels are set against HSE06's band edges, so the three aren't independent. Spin–orbit coupling is left out. Where an element has several sites, members may be on different ones. A value that isn't settled is left out, and the members' own records have further doubts. On 104 measured levels r²SCAN was 14% of the gap off on average, which passed our mark. It missed on 3d metals on a site and in Ge. On 105 measured levels HSE06 was 13% of the gap off on average, which passed our mark. It missed on 3d metals on a site, on interstitials and in Ge. On 98 measured levels DD-RSH-CAM was 16% of the gap off on average, which passed our mark. It missed on 3d metals on a site, on interstitials, in Ge, on single acceptors, on interstitial hydrogen and on 3d metals. The tests of the method as it's run here weren't blind: the calculation, and our rules for which values count, were refined after results on those cases had been seen, though nothing was fitted to them. In earlier blind tests against measurement, all three passed our mark on hydrogen and missed it on single donors, and r²SCAN passed it on 3d metals and missed it on single acceptors. A level in the gap is never negative, so the tally of signs says nothing here."], "members": [{"member": "Ta3N5 (Cmcm)", "note": "It is (+2/−2) in r²SCAN. It isn't settled in HSE06 and DD-RSH-CAM.", "r²SCAN": 1.06}, {"member": "Ta2O5 (C2/c)", "note": "It is (+2/−1) in HSE06 and DD-RSH-CAM. At a charge of −4 the larger supercell gave no usable energy for its lowest state.", "r²SCAN": 3.72, "HSE06": 3.48, "DD-RSH-CAM": 3.79}, {"member": "LiTaO3 (R3c)", "note": "It is (+4/−2) in HSE06. It isn't settled in DD-RSH-CAM. It has no larger supercell. It was also given starting structures that our other runs suggested, which other members may have lacked.", "r²SCAN": 4.02, "HSE06": 3.97}], "agreement": {"margin": 0.05, "all methods": {"on_each_member's_sign": {"agree": 2, "disagree": 0}, "on_each_pair's_order": {"agree": 1, "disagree": 0}}, "HSE06 against r²SCAN": {"on_each_member's_sign": {"agree": 2, "disagree": 0}, "on_each_pair's_order": {"agree": 1, "disagree": 0}, "mean_difference": -0.145, "mean_absolute_difference_as_percent_of_the_mean_size": 3.7, "mean_absolute_difference_in_changes_between_members_as_percent_of_their_mean_size": 63.3}}}, {"quantity": "the acceptor level, at which it turns negative, in eV above the valence-band top", "methods_and_checks": ["Each member is one guest atom in a supercell at one k-point, corrected for the cell's size, and usually by a larger cell in r²SCAN, which in narrow gaps has four. With VASP its structures were searched for in PBEsol and relaxed in r²SCAN, with rVV10 where that is named. The hybrids HSE06 and DD-RSH-CAM, in our DFT code, start mainly from those and from each other's, and r²SCAN's levels are set against HSE06's band edges, so the three aren't independent. Spin–orbit coupling is left out. Where an element has several sites, members may be on different ones. A value that isn't settled is left out, and the members' own records have further doubts. On 104 measured levels r²SCAN was 14% of the gap off on average, which passed our mark. It missed on 3d metals on a site and in Ge. On 105 measured levels HSE06 was 13% of the gap off on average, which passed our mark. It missed on 3d metals on a site, on interstitials and in Ge. On 98 measured levels DD-RSH-CAM was 16% of the gap off on average, which passed our mark. It missed on 3d metals on a site, on interstitials, in Ge, on single acceptors, on interstitial hydrogen and on 3d metals. The tests of the method as it's run here weren't blind: the calculation, and our rules for which values count, were refined after results on those cases had been seen, though nothing was fitted to them. In earlier blind tests against measurement, all three passed our mark on hydrogen and missed it on single donors, and r²SCAN passed it on 3d metals and missed it on single acceptors. A level in the gap is never negative, so the tally of signs says nothing here."], "members": [{"member": "Ta3N5 (Cmcm)", "note": "It is (+2/−2) in r²SCAN. It isn't settled in HSE06 and DD-RSH-CAM.", "r²SCAN": 1.21}, {"member": "Ta2O5 (C2/c)", "note": "It is (+2/−1) in HSE06 and DD-RSH-CAM. At a charge of −4 the larger supercell gave no usable energy for its lowest state.", "r²SCAN": 1.49, "HSE06": 1.27, "DD-RSH-CAM": 1.86}, {"member": "LiTaO3 (R3c)", "note": "It is (+4/−2) in HSE06. It isn't settled in DD-RSH-CAM. It has no larger supercell. It was also given starting structures that our other runs suggested, which other members may have lacked.", "r²SCAN": 1.61, "HSE06": 1.46}], "agreement": {"margin": 0.05, "all methods": {"on_each_member's_sign": {"agree": 2, "disagree": 0}, "on_each_pair's_order": {"agree": 1, "disagree": 0}}, "HSE06 against r²SCAN": {"on_each_member's_sign": {"agree": 2, "disagree": 0}, "on_each_pair's_order": {"agree": 1, "disagree": 0}, "mean_difference": -0.185, "mean_absolute_difference_as_percent_of_the_mean_size": 11.9, "mean_absolute_difference_in_changes_between_members_as_percent_of_their_mean_size": 58.3}}}, {"quantity": "formation energy from the elements at 0 K, with the Fermi level in mid-gap, in eV", "methods_and_checks": ["The guest comes from its element at 0 K, and any atom that it replaces returns to its own, so no compound limits their chemical potentials. The Fermi level is in the middle of HSE06's gap, and each method has its own lowest charge there. The elements have r²SCAN's structures and magnetic orders in each method, but for weak moments and moves worth under 0.05 eV, and any change that r²SCAN found in a larger supercell is added in each. Unless it's noted otherwise, the r²SCAN and rev-vdW-DF2 values are VASP's, shifted by our DFT code's difference from it on single points in r²SCAN. The HSE06 value comes from the same code and supercells as its levels, with no dispersion forces. The rev-vdW-DF2 value comes from single points in VASP on r²SCAN's structures and spins, at each charge within 0.5 eV of the lowest in r²SCAN. HSE06's and rev-vdW-DF2's formation energies haven't been checked against measurements."], "members": [{"member": "Ta3N5 (Cmcm)", "r²SCAN": 6.25, "rev-vdW-DF2": 6.05}, {"member": "Ta2O5 (C2/c)", "note": "HSE06's value rests on elemental Co and Ta, and a hybrid is poorly suited to a magnetic metal. At a charge of −4 the larger supercell gave no usable energy for its lowest state.", "r²SCAN": 8.31, "HSE06": 7.66, "rev-vdW-DF2": 8.61}, {"member": "LiTaO3 (R3c)", "note": "HSE06's value rests on elemental Co and Ta, and a hybrid is poorly suited to a magnetic metal. It has no larger supercell. It was also given starting structures that our other runs suggested, which other members may have lacked.", "r²SCAN": 8.33, "HSE06": 7.72, "rev-vdW-DF2": 8.15}], "agreement": {"margin": 0.1, "all methods": {"on_each_member's_sign": {"agree": 3, "disagree": 0}, "on_each_pair's_order": {"agree": 2, "disagree": 0, "too_close_to_tell": 1}}, "rev-vdW-DF2 against r²SCAN": {"on_each_member's_sign": {"agree": 3, "disagree": 0}, "on_each_pair's_order": {"agree": 2, "disagree": 0, "too_close_to_tell": 1}, "mean_difference": -0.0267, "mean_absolute_difference_as_percent_of_the_mean_size": 3.0, "mean_absolute_difference_in_changes_between_members_as_percent_of_their_mean_size": 24.0}, "HSE06 against r²SCAN": {"on_each_member's_sign": {"agree": 2, "disagree": 0}, "on_each_pair's_order": {"agree": 0, "disagree": 0, "too_close_to_tell": 1}, "mean_difference": -0.63, "mean_absolute_difference_as_percent_of_the_mean_size": 7.6, "mean_absolute_difference_in_changes_between_members_as_percent_of_their_mean_size": null}}}]}